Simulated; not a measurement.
{"material": "amorphous Hf₀.₇Ga₀.₃O₁.₈₅ on 4H-SiC", "family": "amorphous insulators on GaN and silicon carbide", "design": {"channel": "4H-SiC", "host": "Hf", "guest": "Ga", "share": 0.3, "nitrogen": 0}, "what": "one periodic stack of amorphous Hf₀.₇Ga₀.₃O₁.₈₅ and 4H-SiC(0001), with two interfaces", "formula": "Ga10Hf24C120H24O75Si120", "method": "Quenched from the melt with the learned potential PET-MAD, and partly relaxed in r²SCAN with the channel's inner planes held. The barriers use this stack's line-up, HSE06 edges for the channel, and dielectric-dependent PBE0 edges for the vibrating glass. The channel is two mirrored halves, whose backs are capped with hydrogen and face each other across a gap.", "check_against_measurements": {"summary": "Barriers for holes were compared with 18 photoemission values from three groups, mostly of simple oxides on GaN. A change of insulator within one group's values was 0.63 eV off, against 1.03 eV for predicting no change, but among the metal oxides alone it was hardly better than predicting no change. Barriers for electrons failed the same check (1.6 eV off, no better than no change), and oxynitrides, the interface's own dipole and the other properties are unchecked.", "properties": {"barrier for holes": {"bar": "missed, with an error in a change of 0.63 eV, where 0.5 was allowed and predicting no change gives 1.03", "least_change_taken_as_resolved": "0.65 eV"}}, "failed": {"barrier for electrons": "an error in a change of 1.63 eV, against a bar of 0.50 and 1.60 for predicting no change"}}, "known_limit": "Against 12 measured cases on GaN and SiC, ten of this method's conduction edges were within about 0.8 eV, as often high as low. MgO's was about 3 eV too low, and that of an oxide of Al and Ti 1.5 eV too high. So a change in the barrier for electrons between insulators was no better than predicting none.", "caveats": ["By our own rule, a cell is partly crystallised if its cations' strongest Bragg peak is over half a perfect crystal's. Glassy ones have 0.15 to 0.4 of it, and some lie between.", "The hybrid's gaps of these glasses can miss those of real films by about 2 eV either way. Silica's is 9.9 eV against a measured 8.9 (Afanas'ev and Stesmans, 2000), and MgO's barriers on GaN are 2.3 eV for holes and 0.1 for electrons, against a measured 1.2 and 2.8 (Supardan and colleagues, 2019)."], "against_photoemission": "This very pair wasn't compared. In the check's HfO₂ on 4H-SiC, the insulator's conduction edge over the channel's valence edge is 0.23 eV above one group's measured value, and the barrier for holes is 0.57 eV above one group's measured value. This design may miss by another amount.", "quench_ps": 13.8, "partly_crystallised": false, "strongest_bragg_peak_of_the_cations": 0.304, "barriers_ev": {"electrons": 0.565, "holes": 2.266}, "r2scan_gap_at_one_k_point_ev": 2.54, "largest_force_left_ev_angstrom": 0.079, "structure_from_learned_potential": {"lattice_angstrom": [[9.228, 5.328, 0.0], [-9.228, 5.328, 0.0], [0.0, 0.0, 43.545]], "sites_fractional": [["Si", 0.0006, 0.5026, 0.6309], ["Si", 0.1643, 0.8369, 0.6299], ["Si", 0.9939, 0.9999, 0.6288], ["Si", 0.1668, 0.3375, 0.628], ["Si", 0.3377, 0.6691, 0.6293], ["Si", 0.3307, 0.1663, 0.6294], ["Si", 0.5031, 0.5029, 0.6266], ["Si", 0.6687, 0.8346, 0.6279], ["Si", 0.5021, 0.0012, 0.6288], ["Si", 0.6644, 0.333, 0.6307], ["Si", 0.8303, 0.6646, 0.6303], ["Si", 0.8343, 0.1724, 0.6318], ["C", 0.1683, 0.6693, 0.6164], ["C", 0.3335, 0.0004, 0.6152], ["C", 0.1642, 0.1674, 0.615], ["C", 0.335, 0.5024, 0.6141], ["C", 0.5008, 0.8345, 0.6145], ["C", 0.4995, 0.3327, 0.615], ["C", 0.6693, 0.6682, 0.6137], ["C", 0.8321, 0.0059, 0.6149], ["C", 0.668, 0.1694, 0.6158], ["C", 0.8324, 0.4993, 0.616], ["C", 0.9964, 0.8328, 0.6151], ["C", 0.9988, 0.3359, 0.6156], ["Si", 0.1668, 0.6671, 0.5722], ["Si", 0.3331, 0.9998, 0.5717], ["Si", 0.166, 0.1666, 0.5716], ["Si", 0.3335, 0.5006, 0.571], ["Si", 0.4998, 0.8334, 0.5713], ["Si", 0.5001, 0.3328, 0.5715], ["Si", 0.6678, 0.6671, 0.571], ["Si", 0.8333, 0.0018, 0.5716], ["Si", 0.6674, 0.1674, 0.572], ["Si", 0.8331, 0.4997, 0.5721], ["Si", 0.999, 0.8328, 0.5717], ["Si", 0.999, 0.3334, 0.5719], ["C", 0.1667, 0.5, 0.5572], ["C", 0.3333, 0.8333, 0.5572], ["C", 0.1667, 1.0, 0.5572], ["C", 0.3333, 0.3333, 0.5572], ["C", 0.5, 0.6667, 0.5572], ["C", 0.5, 0.1667, 0.5572], ["C", 0.6667, 0.5, 0.5572], ["C", 0.8333, 0.8333, 0.5572], ["C", 0.6667, 1.0, 0.5572], ["C", 0.8333, 0.3333, 0.5572], ["C", 0.0, 0.6667, 0.5572], ["C", 0.0, 0.1667, 0.5572], ["Si", 0.1667, 0.5, 0.5137], ["Si", 0.3333, 0.8333, 0.5137], ["Si", 0.1667, 1.0, 0.5137], ["Si", 0.3333, 0.3333, 0.5137], ["Si", 0.5, 0.6667, 0.5137], ["Si", 0.5, 0.1667, 0.5137], ["Si", 0.6667, 0.5, 0.5137], ["Si", 0.8333, 0.8333, 0.5137], ["Si", 0.6667, 1.0, 0.5137], ["Si", 0.8333, 0.3333, 0.5137], ["Si", 0.0, 0.6667, 0.5137], ["Si", 0.0, 0.1667, 0.5137], ["C", 0.1667, 0.6667, 0.4992], ["C", 0.3333, 0.0, 0.4992], ["C", 0.1667, 0.1667, 0.4992], ["C", 0.3333, 0.5, 0.4992], ["C", 0.5, 0.8333, 0.4992], ["C", 0.5, 0.3333, 0.4992], ["C", 0.6667, 0.6667, 0.4992], ["C", 0.8333, 0.0, 0.4992], ["C", 0.6667, 0.1667, 0.4992], ["C", 0.8333, 0.5, 0.4992], ["C", 0.0, 0.8333, 0.4992], ["C", 0.0, 0.3333, 0.4992], ["Si", 0.1667, 0.6667, 0.4558], ["Si", 0.3333, 0.0, 0.4558], ["Si", 0.1667, 0.1667, 0.4558], ["Si", 0.3333, 0.5, 0.4558], ["Si", 0.5, 0.8333, 0.4558], ["Si", 0.5, 0.3333, 0.4558], ["Si", 0.6667, 0.6667, 0.4558], ["Si", 0.8333, 0.0, 0.4558], ["Si", 0.6667, 0.1667, 0.4558], ["Si", 0.8333, 0.5, 0.4558], ["Si", 0.0, 0.8333, 0.4558], ["Si", 0.0, 0.3333, 0.4558], ["C", 1.0, 0.5, 0.4415], ["C", 0.1667, 0.8333, 0.4415], ["C", 0.0, 0.0, 0.4415], ["C", 0.1667, 0.3333, 0.4415], ["C", 0.3333, 0.6667, 0.4415], ["C", 0.3333, 0.1667, 0.4415], ["C", 0.5, 0.5, 0.4415], ["C", 0.6667, 0.8333, 0.4415], ["C", 0.5, 1.0, 0.4415], ["C", 0.6667, 0.3333, 0.4415], ["C", 0.8333, 0.6667, 0.4415], ["C", 0.8333, 0.1667, 0.4415], ["Si", 1.0, 0.5, 0.398], ["Si", 0.1667, 0.8333, 0.398], ["Si", 0.0, 0.0, 0.398], ["Si", 0.1667, 0.3333, 0.398], ["Si", 0.3333, 0.6667, 0.398], ["Si", 0.3333, 0.1667, 0.398], ["Si", 0.5, 0.5, 0.398], ["Si", 0.6667, 0.8333, 0.398], ["Si", 0.5, 1.0, 0.398], ["Si", 0.6667, 0.3333, 0.398], ["Si", 0.8333, 0.6667, 0.398], ["Si", 0.8333, 0.1667, 0.398], ["C", 0.1667, 0.6667, 0.3836], ["C", 0.3333, 0.0, 0.3836], ["C", 0.1667, 0.1667, 0.3836], ["C", 0.3333, 0.5, 0.3836], ["C", 0.5, 0.8333, 0.3836], ["C", 0.5, 0.3333, 0.3836], ["C", 0.6667, 0.6667, 0.3836], ["C", 0.8333, 0.0, 0.3836], ["C", 0.6667, 0.1667, 0.3836], ["C", 0.8333, 0.5, 0.3836], ["C", 0.0, 0.8333, 0.3836], ["C", 0.0, 0.3333, 0.3836], ["H", 0.1667, 0.6667, 0.359], ["H", 0.3333, 0.0, 0.359], ["H", 0.1667, 0.1667, 0.359], ["H", 0.3333, 0.5, 0.359], ["H", 0.5, 0.8333, 0.359], ["H", 0.5, 0.3333, 0.359], ["H", 0.6667, 0.6667, 0.359], ["H", 0.8333, 0.0, 0.359], ["H", 0.6667, 0.1667, 0.359], ["H", 0.8333, 0.5, 0.359], ["H", 0.0, 0.8333, 0.359], ["H", 0.0, 0.3333, 0.359], ["Si", 0.0013, 0.5013, 0.999], ["Si", 0.1709, 0.8314, 0.9974], ["Si", 0.0006, 0.0008, 0.9986], ["Si", 0.1647, 0.3322, 0.0004], ["Si", 0.3384, 0.6668, 0.9995], ["Si", 0.336, 0.1646, 0.9988], ["Si", 0.4958, 0.4972, 0.0009], ["Si", 0.6697, 0.8346, 0.0013], ["Si", 0.5013, 0.9972, 0.9998], ["Si", 0.6671, 0.3328, 0.9995], ["Si", 0.8267, 0.6607, 0.9979], ["Si", 0.8352, 0.169, 0.0001], ["C", 0.1699, 0.667, 0.0133], ["C", 0.3337, 0.9973, 0.0137], ["C", 0.1681, 0.1658, 0.0134], ["C", 0.3313, 0.4983, 0.0146], ["C", 0.5014, 0.8327, 0.0149], ["C", 0.5002, 0.3323, 0.0143], ["C", 0.6648, 0.6645, 0.0144], ["C", 0.8365, 0.0021, 0.0146], ["C", 0.6666, 0.1659, 0.0136], ["C", 0.8337, 0.4996, 0.0138], ["C", 0.9996, 0.8306, 0.0109], ["C", 0.0003, 0.3347, 0.0145], ["Si", 0.1673, 0.6671, 0.0572], ["Si", 0.3331, 0.9992, 0.0573], ["Si", 0.1669, 0.1664, 0.0573], ["Si", 0.3328, 0.4998, 0.058], ["Si", 0.4998, 0.8332, 0.058], ["Si", 0.5, 0.333, 0.0577], ["Si", 0.6665, 0.666, 0.0578], ["Si", 0.8343, 0.0007, 0.0578], ["Si", 0.6665, 0.1666, 0.0575], ["Si", 0.8334, 0.5001, 0.0573], ["Si", 1.0, 0.8326, 0.0565], ["Si", 0.0, 0.3338, 0.0578], ["C", 0.1667, 0.5, 0.0722], ["C", 0.3333, 0.8333, 0.0722], ["C", 0.1667, 1.0, 0.0722], ["C", 0.3333, 0.3333, 0.0722], ["C", 0.5, 0.6667, 0.0722], ["C", 0.5, 0.1667, 0.0722], ["C", 0.6667, 0.5, 0.0722], ["C", 0.8333, 0.8333, 0.0722], ["C", 0.6667, 1.0, 0.0722], ["C", 0.8333, 0.3333, 0.0722], ["C", 0.0, 0.6667, 0.0722], ["C", 0.0, 0.1667, 0.0722], ["Si", 0.1667, 0.5, 0.1156], ["Si", 0.3333, 0.8333, 0.1156], ["Si", 0.1667, 1.0, 0.1156], ["Si", 0.3333, 0.3333, 0.1156], ["Si", 0.5, 0.6667, 0.1156], ["Si", 0.5, 0.1667, 0.1156], ["Si", 0.6667, 0.5, 0.1156], ["Si", 0.8333, 0.8333, 0.1156], ["Si", 0.6667, 1.0, 0.1156], ["Si", 0.8333, 0.3333, 0.1156], ["Si", 0.0, 0.6667, 0.1156], ["Si", 0.0, 0.1667, 0.1156], ["C", 0.1667, 0.6667, 0.1301], ["C", 0.3333, 0.0, 0.1301], ["C", 0.1667, 0.1667, 0.1301], ["C", 0.3333, 0.5, 0.1301], ["C", 0.5, 0.8333, 0.1301], ["C", 0.5, 0.3333, 0.1301], ["C", 0.6667, 0.6667, 0.1301], ["C", 0.8333, 0.0, 0.1301], ["C", 0.6667, 0.1667, 0.1301], ["C", 0.8333, 0.5, 0.1301], ["C", 0.0, 0.8333, 0.1301], ["C", 0.0, 0.3333, 0.1301], ["Si", 0.1667, 0.6667, 0.1735], ["Si", 0.3333, 0.0, 0.1735], ["Si", 0.1667, 0.1667, 0.1735], ["Si", 0.3333, 0.5, 0.1735], ["Si", 0.5, 0.8333, 0.1735], ["Si", 0.5, 0.3333, 0.1735], ["Si", 0.6667, 0.6667, 0.1735], ["Si", 0.8333, 0.0, 0.1735], ["Si", 0.6667, 0.1667, 0.1735], ["Si", 0.8333, 0.5, 0.1735], ["Si", 0.0, 0.8333, 0.1735], ["Si", 0.0, 0.3333, 0.1735], ["C", 1.0, 0.5, 0.1878], ["C", 0.1667, 0.8333, 0.1878], ["C", 0.0, 0.0, 0.1878], ["C", 0.1667, 0.3333, 0.1878], ["C", 0.3333, 0.6667, 0.1878], ["C", 0.3333, 0.1667, 0.1878], ["C", 0.5, 0.5, 0.1878], ["C", 0.6667, 0.8333, 0.1878], ["C", 0.5, 1.0, 0.1878], ["C", 0.6667, 0.3333, 0.1878], ["C", 0.8333, 0.6667, 0.1878], ["C", 0.8333, 0.1667, 0.1878], ["Si", 1.0, 0.5, 0.2313], ["Si", 0.1667, 0.8333, 0.2313], ["Si", 0.0, 0.0, 0.2313], ["Si", 0.1667, 0.3333, 0.2313], ["Si", 0.3333, 0.6667, 0.2313], ["Si", 0.3333, 0.1667, 0.2313], ["Si", 0.5, 0.5, 0.2313], ["Si", 0.6667, 0.8333, 0.2313], ["Si", 0.5, 1.0, 0.2313], ["Si", 0.6667, 0.3333, 0.2313], ["Si", 0.8333, 0.6667, 0.2313], ["Si", 0.8333, 0.1667, 0.2313], ["C", 0.1667, 0.6667, 0.2458], ["C", 0.3333, 0.0, 0.2458], ["C", 0.1667, 0.1667, 0.2458], ["C", 0.3333, 0.5, 0.2458], ["C", 0.5, 0.8333, 0.2458], ["C", 0.5, 0.3333, 0.2458], ["C", 0.6667, 0.6667, 0.2458], ["C", 0.8333, 0.0, 0.2458], ["C", 0.6667, 0.1667, 0.2458], ["C", 0.8333, 0.5, 0.2458], ["C", 0.0, 0.8333, 0.2458], ["C", 0.0, 0.3333, 0.2458], ["H", 0.1667, 0.6667, 0.2703], ["H", 0.3333, 0.0, 0.2703], ["H", 0.1667, 0.1667, 0.2703], ["H", 0.3333, 0.5, 0.2703], ["H", 0.5, 0.8333, 0.2703], ["H", 0.5, 0.3333, 0.2703], ["H", 0.6667, 0.6667, 0.2703], ["H", 0.8333, 0.0, 0.2703], ["H", 0.6667, 0.1667, 0.2703], ["H", 0.8333, 0.5, 0.2703], ["H", 0.0, 0.8333, 0.2703], ["H", 0.0, 0.3333, 0.2703], ["Hf", 0.6091, 0.7995, 0.7617], ["O", 0.8207, 0.6484, 0.6685], ["O", 0.1819, 0.573, 0.7987], ["Hf", 0.4792, 0.9458, 0.8141], ["O", 0.2012, 0.5727, 0.9103], ["Ga", 0.7635, 0.9707, 0.8659], ["O", 0.7084, 0.5439, 0.8933], ["O", 0.1885, 0.8292, 0.9587], ["O", 0.3846, 0.8582, 0.9059], ["Hf", 0.1544, 0.0372, 0.6962], ["O", 0.1347, 0.2694, 0.9057], ["O", 0.542, 0.1706, 0.9087], ["O", 0.7426, 0.7381, 0.7877], ["O", 0.6008, 0.9757, 0.8524], ["O", 0.2285, 0.4789, 0.7184], ["O", 0.752, 0.0113, 0.9088], ["O", 0.6542, 0.6841, 0.7208], ["O", 0.5436, 0.174, 0.8412], ["O", 0.5336, 0.4974, 0.8313], ["O", 0.3739, 0.4969, 0.772], ["O", 0.8897, 0.6442, 0.8348], ["Hf", 0.0211, 0.3252, 0.7046], ["O", 0.5145, 0.0019, 0.6665], ["O", 0.1594, 0.333, 0.9621], ["Hf", 0.4243, 0.8361, 0.7015], ["O", 0.8487, 0.1814, 0.9625], ["O", 0.2281, 0.0492, 0.9025], ["O", 0.4516, 0.021, 0.7218], ["O", 0.4221, 0.4067, 0.9033], ["O", 0.0997, 0.1845, 0.7101], ["Ga", 0.2719, 0.7054, 0.8755], ["Hf", 0.6369, 0.476, 0.9371], ["Hf", 0.4725, 0.2727, 0.8138], ["O", 0.6459, 0.9384, 0.7149], ["Hf", 0.6626, 0.1743, 0.8753], ["O", 0.6634, 0.3389, 0.9618], ["Hf", 0.0055, 0.669, 0.6993], ["O", 0.294, 0.2067, 0.8472], ["O", 0.357, 0.6651, 0.9616], ["Ga", 0.1031, 0.6518, 0.9345], ["O", 0.2101, 0.7537, 0.7176], ["Ga", 0.3339, 0.0018, 0.7565], ["O", 0.2821, 0.8287, 0.7772], ["Ga", 0.8909, 0.5798, 0.8756], ["O", 0.3582, 0.6699, 0.6677], ["O", 0.8714, 0.17, 0.8584], ["Ga", 0.1485, 0.1789, 0.8203], ["O", 0.8186, 0.2276, 0.7322], ["Ga", 0.7241, 0.5921, 0.8128], ["O", 0.0066, 0.4916, 0.7276], ["Hf", 0.3537, 0.0205, 0.9296], ["O", 0.5003, 0.9845, 0.9617], ["Hf", 0.3438, 0.5461, 0.8142], ["O", 0.6322, 0.3148, 0.7272], ["O", 0.1735, 0.3626, 0.6653], ["O", 0.985, 0.6068, 0.7762], ["O", 0.4212, 0.3961, 0.715], ["Ga", 0.2712, 0.2241, 0.8892], ["Hf", 0.7982, 0.8682, 0.7019], ["O", 0.8222, 0.5695, 0.7256], ["Hf", 0.2616, 0.3056, 0.7476], ["O", 0.0293, 0.6966, 0.9019], ["O", 0.7928, 0.6363, 0.9606], ["Ga", 0.9299, 0.8951, 0.7833], ["Hf", 0.2008, 0.6139, 0.7528], ["O", 0.5087, 0.5093, 0.6643], ["O", 0.3155, 0.1544, 0.6663], ["O", 0.8472, 0.9522, 0.7501], ["O", 0.8228, 0.3796, 0.8676], ["O", 0.729, 0.7907, 0.8601], ["Hf", 0.6335, 0.484, 0.7019], ["O", 0.1505, 0.8427, 0.6674], ["O", 0.0044, 0.5072, 0.9617], ["O", 0.1539, 0.3517, 0.8299], ["O", 0.3445, 0.1542, 0.9618], ["O", 0.0848, 0.5794, 0.8517], ["O", 0.9997, 0.0163, 0.9606], ["O", 0.003, 0.509, 0.6689], ["O", 0.9636, 0.0694, 0.8044], ["O", 0.2487, 0.0948, 0.7382], ["Hf", 0.966, 0.1419, 0.9345], ["O", 0.0666, 0.2942, 0.7568], ["Hf", 0.1048, 0.7243, 0.8129], ["O", 0.2977, 0.8311, 0.8397], ["O", 0.4848, 0.7567, 0.8016], ["Hf", 0.5515, 0.8597, 0.9329], ["O", 0.6657, 0.4203, 0.7902], ["O", 0.2894, 0.2331, 0.7897], ["O", 0.674, 0.8437, 0.9643], ["O", 0.0837, 0.895, 0.7987], ["Ga", 0.3495, 0.4896, 0.6869], ["Hf", 0.819, 0.4261, 0.7579], ["O", 0.6539, 0.9972, 0.7806], ["Hf", 0.8681, 0.1451, 0.7725], ["O", 0.6537, 0.3263, 0.6691], ["Hf", 0.9757, 0.369, 0.8376], ["O", 0.6775, 0.8308, 0.6645], ["O", 0.4188, 0.7272, 0.7392], ["O", 0.4805, 0.4864, 0.9624], ["O", 0.8674, 0.3115, 0.7964], ["O", 0.5141, 0.6716, 0.9141], ["O", 0.3862, 0.6219, 0.8592], ["Hf", 0.6461, 0.1627, 0.7019], ["O", 0.9858, 0.8483, 0.7129], ["Hf", 0.3056, 0.4825, 0.9309], ["Hf", 0.5632, 0.6066, 0.8748], ["O", 0.8393, 0.1928, 0.6705], ["O", 0.9785, 0.993, 0.6662], ["O", 0.4569, 0.104, 0.7883]]}, "structure_after_r2scan": {"lattice_angstrom": [[9.228, 5.328, 0.0], [-9.228, 5.328, 0.0], [0.0, 0.0, 43.545]], "sites_fractional": [["Si", 0.0015, 0.5017, 0.6314], ["Si", 0.1658, 0.8365, 0.63], ["Si", 0.9953, 0.9987, 0.6289], ["Si", 0.1667, 0.3358, 0.628], ["Si", 0.338, 0.6678, 0.6293], ["Si", 0.3321, 0.1663, 0.6294], ["Si", 0.504, 0.5024, 0.6266], ["Si", 0.6683, 0.8337, 0.6285], ["Si", 0.5029, 0.0014, 0.629], ["Si", 0.6652, 0.3332, 0.6305], ["Si", 0.8315, 0.6656, 0.6306], ["Si", 0.8351, 0.1719, 0.6319], ["C", 0.1686, 0.6685, 0.6167], ["C", 0.3346, 0.0004, 0.6153], ["C", 0.1648, 0.1666, 0.6152], ["C", 0.3353, 0.5013, 0.6142], ["C", 0.5012, 0.8344, 0.6148], ["C", 0.5001, 0.3326, 0.6149], ["C", 0.6696, 0.6683, 0.6139], ["C", 0.8327, 0.0045, 0.6154], ["C", 0.6686, 0.1691, 0.6159], ["C", 0.8337, 0.4998, 0.6164], ["C", 0.998, 0.8326, 0.6152], ["C", 0.9994, 0.3355, 0.6157], ["Si", 0.1669, 0.6669, 0.5723], ["Si", 0.3334, 0.9997, 0.5718], ["Si", 0.1661, 0.1663, 0.5716], ["Si", 0.3336, 0.5004, 0.5711], ["Si", 0.4999, 0.8334, 0.5715], ["Si", 0.5001, 0.3327, 0.5715], ["Si", 0.6679, 0.6672, 0.5711], ["Si", 0.8332, 0.0015, 0.5718], ["Si", 0.6675, 0.1673, 0.572], ["Si", 0.8334, 0.4999, 0.5723], ["Si", 0.9991, 0.8327, 0.5718], ["Si", 0.999, 0.3333, 0.5719], ["C", 0.1667, 0.5, 0.5572], ["C", 0.3333, 0.8333, 0.5572], ["C", 0.1667, 1.0, 0.5572], ["C", 0.3333, 0.3333, 0.5572], ["C", 0.5, 0.6667, 0.5572], ["C", 0.5, 0.1667, 0.5572], ["C", 0.6667, 0.5, 0.5572], ["C", 0.8333, 0.8333, 0.5572], ["C", 0.6667, 1.0, 0.5572], ["C", 0.8333, 0.3333, 0.5572], ["C", 0.0, 0.6667, 0.5572], ["C", 0.0, 0.1667, 0.5572], ["Si", 0.1667, 0.5, 0.5137], ["Si", 0.3333, 0.8333, 0.5137], ["Si", 0.1667, 1.0, 0.5137], ["Si", 0.3333, 0.3333, 0.5137], ["Si", 0.5, 0.6667, 0.5137], ["Si", 0.5, 0.1667, 0.5137], ["Si", 0.6667, 0.5, 0.5137], ["Si", 0.8333, 0.8333, 0.5137], ["Si", 0.6667, 1.0, 0.5137], ["Si", 0.8333, 0.3333, 0.5137], ["Si", 0.0, 0.6667, 0.5137], ["Si", 0.0, 0.1667, 0.5137], ["C", 0.1667, 0.6667, 0.4992], ["C", 0.3333, 0.0, 0.4992], ["C", 0.1667, 0.1667, 0.4992], ["C", 0.3333, 0.5, 0.4992], ["C", 0.5, 0.8333, 0.4992], ["C", 0.5, 0.3333, 0.4992], ["C", 0.6667, 0.6667, 0.4992], ["C", 0.8333, 0.0, 0.4992], ["C", 0.6667, 0.1667, 0.4992], ["C", 0.8333, 0.5, 0.4992], ["C", 0.0, 0.8333, 0.4992], ["C", 0.0, 0.3333, 0.4992], ["Si", 0.1667, 0.6667, 0.4558], ["Si", 0.3333, 0.0, 0.4558], ["Si", 0.1667, 0.1667, 0.4558], ["Si", 0.3333, 0.5, 0.4558], ["Si", 0.5, 0.8333, 0.4558], ["Si", 0.5, 0.3333, 0.4558], ["Si", 0.6667, 0.6667, 0.4558], ["Si", 0.8333, 0.0, 0.4558], ["Si", 0.6667, 0.1667, 0.4558], ["Si", 0.8333, 0.5, 0.4558], ["Si", 0.0, 0.8333, 0.4558], ["Si", 0.0, 0.3333, 0.4558], ["C", 1.0, 0.5, 0.4415], ["C", 0.1667, 0.8333, 0.4415], ["C", 0.0, 0.0, 0.4415], ["C", 0.1667, 0.3333, 0.4415], ["C", 0.3333, 0.6667, 0.4415], ["C", 0.3333, 0.1667, 0.4415], ["C", 0.5, 0.5, 0.4415], ["C", 0.6667, 0.8333, 0.4415], ["C", 0.5, 1.0, 0.4415], ["C", 0.6667, 0.3333, 0.4415], ["C", 0.8333, 0.6667, 0.4415], ["C", 0.8333, 0.1667, 0.4415], ["Si", 1.0, 0.5, 0.398], ["Si", 0.1667, 0.8333, 0.398], ["Si", 0.0, 0.0, 0.398], ["Si", 0.1667, 0.3333, 0.398], ["Si", 0.3333, 0.6667, 0.398], ["Si", 0.3333, 0.1667, 0.398], ["Si", 0.5, 0.5, 0.398], ["Si", 0.6667, 0.8333, 0.398], ["Si", 0.5, 1.0, 0.398], ["Si", 0.6667, 0.3333, 0.398], ["Si", 0.8333, 0.6667, 0.398], ["Si", 0.8333, 0.1667, 0.398], ["C", 0.1667, 0.6667, 0.3836], ["C", 0.3333, 0.0, 0.3836], ["C", 0.1667, 0.1667, 0.3836], ["C", 0.3333, 0.5, 0.3836], ["C", 0.5, 0.8333, 0.3836], ["C", 0.5, 0.3333, 0.3836], ["C", 0.6667, 0.6667, 0.3836], ["C", 0.8333, 0.0, 0.3836], ["C", 0.6667, 0.1667, 0.3836], ["C", 0.8333, 0.5, 0.3836], ["C", 0.0, 0.8333, 0.3836], ["C", 0.0, 0.3333, 0.3836], ["H", 0.1667, 0.6667, 0.359], ["H", 0.3333, 0.0, 0.359], ["H", 0.1667, 0.1667, 0.359], ["H", 0.3333, 0.5, 0.359], ["H", 0.5, 0.8333, 0.359], ["H", 0.5, 0.3333, 0.359], ["H", 0.6667, 0.6667, 0.359], ["H", 0.8333, 0.0, 0.359], ["H", 0.6667, 0.1667, 0.359], ["H", 0.8333, 0.5, 0.359], ["H", 0.0, 0.8333, 0.359], ["H", 0.0, 0.3333, 0.359], ["Si", 0.9998, 0.5007, 0.9994], ["Si", 0.1694, 0.8308, 0.998], ["Si", 0.9988, 0.0001, 0.9989], ["Si", 0.1632, 0.3314, 0.0006], ["Si", 0.3364, 0.6653, 0.9997], ["Si", 0.3345, 0.1637, 0.9994], ["Si", 0.4945, 0.4963, 0.0011], ["Si", 0.6677, 0.8337, 0.0013], ["Si", 0.4995, 0.996, 0.0001], ["Si", 0.666, 0.3321, 0.0], ["Si", 0.8246, 0.6591, 0.9981], ["Si", 0.834, 0.1682, 0.0006], ["C", 0.1685, 0.6662, 0.0136], ["C", 0.3326, 0.9967, 0.014], ["C", 0.1668, 0.1651, 0.0135], ["C", 0.33, 0.4971, 0.0147], ["C", 0.4999, 0.8317, 0.015], ["C", 0.4989, 0.3316, 0.0145], ["C", 0.6635, 0.6641, 0.0144], ["C", 0.8347, 0.0008, 0.0147], ["C", 0.6653, 0.1649, 0.0137], ["C", 0.8327, 0.4988, 0.0141], ["C", 0.998, 0.8298, 0.0109], ["C", 0.9992, 0.3342, 0.0147], ["Si", 0.1672, 0.6669, 0.0573], ["Si", 0.3329, 0.9989, 0.0574], ["Si", 0.1667, 0.1663, 0.0573], ["Si", 0.3325, 0.4995, 0.058], ["Si", 0.4995, 0.8329, 0.058], ["Si", 0.4997, 0.3329, 0.0577], ["Si", 0.6661, 0.6659, 0.0577], ["Si", 0.8339, 0.0004, 0.0578], ["Si", 0.6663, 0.1663, 0.0575], ["Si", 0.8332, 0.4999, 0.0574], ["Si", 0.9995, 0.8323, 0.0565], ["Si", 0.9999, 0.3337, 0.0578], ["C", 0.1667, 0.5, 0.0722], ["C", 0.3333, 0.8333, 0.0722], ["C", 0.1667, 1.0, 0.0722], ["C", 0.3333, 0.3333, 0.0722], ["C", 0.5, 0.6667, 0.0722], ["C", 0.5, 0.1667, 0.0722], ["C", 0.6667, 0.5, 0.0722], ["C", 0.8333, 0.8333, 0.0722], ["C", 0.6667, 1.0, 0.0722], ["C", 0.8333, 0.3333, 0.0722], ["C", 0.0, 0.6667, 0.0722], ["C", 0.0, 0.1667, 0.0722], ["Si", 0.1667, 0.5, 0.1156], ["Si", 0.3333, 0.8333, 0.1156], ["Si", 0.1667, 1.0, 0.1156], ["Si", 0.3333, 0.3333, 0.1156], ["Si", 0.5, 0.6667, 0.1156], ["Si", 0.5, 0.1667, 0.1156], ["Si", 0.6667, 0.5, 0.1156], ["Si", 0.8333, 0.8333, 0.1156], ["Si", 0.6667, 1.0, 0.1156], ["Si", 0.8333, 0.3333, 0.1156], ["Si", 0.0, 0.6667, 0.1156], ["Si", 0.0, 0.1667, 0.1156], ["C", 0.1667, 0.6667, 0.1301], ["C", 0.3333, 0.0, 0.1301], ["C", 0.1667, 0.1667, 0.1301], ["C", 0.3333, 0.5, 0.1301], ["C", 0.5, 0.8333, 0.1301], ["C", 0.5, 0.3333, 0.1301], ["C", 0.6667, 0.6667, 0.1301], ["C", 0.8333, 0.0, 0.1301], ["C", 0.6667, 0.1667, 0.1301], ["C", 0.8333, 0.5, 0.1301], ["C", 0.0, 0.8333, 0.1301], ["C", 0.0, 0.3333, 0.1301], ["Si", 0.1667, 0.6667, 0.1735], ["Si", 0.3333, 0.0, 0.1735], ["Si", 0.1667, 0.1667, 0.1735], ["Si", 0.3333, 0.5, 0.1735], ["Si", 0.5, 0.8333, 0.1735], ["Si", 0.5, 0.3333, 0.1735], ["Si", 0.6667, 0.6667, 0.1735], ["Si", 0.8333, 0.0, 0.1735], ["Si", 0.6667, 0.1667, 0.1735], ["Si", 0.8333, 0.5, 0.1735], ["Si", 0.0, 0.8333, 0.1735], ["Si", 0.0, 0.3333, 0.1735], ["C", 1.0, 0.5, 0.1878], ["C", 0.1667, 0.8333, 0.1878], ["C", 0.0, 0.0, 0.1878], ["C", 0.1667, 0.3333, 0.1878], ["C", 0.3333, 0.6667, 0.1878], ["C", 0.3333, 0.1667, 0.1878], ["C", 0.5, 0.5, 0.1878], ["C", 0.6667, 0.8333, 0.1878], ["C", 0.5, 1.0, 0.1878], ["C", 0.6667, 0.3333, 0.1878], ["C", 0.8333, 0.6667, 0.1878], ["C", 0.8333, 0.1667, 0.1878], ["Si", 1.0, 0.5, 0.2313], ["Si", 0.1667, 0.8333, 0.2313], ["Si", 0.0, 0.0, 0.2313], ["Si", 0.1667, 0.3333, 0.2313], ["Si", 0.3333, 0.6667, 0.2313], ["Si", 0.3333, 0.1667, 0.2313], ["Si", 0.5, 0.5, 0.2313], ["Si", 0.6667, 0.8333, 0.2313], ["Si", 0.5, 1.0, 0.2313], ["Si", 0.6667, 0.3333, 0.2313], ["Si", 0.8333, 0.6667, 0.2313], ["Si", 0.8333, 0.1667, 0.2313], ["C", 0.1667, 0.6667, 0.2458], ["C", 0.3333, 0.0, 0.2458], ["C", 0.1667, 0.1667, 0.2458], ["C", 0.3333, 0.5, 0.2458], ["C", 0.5, 0.8333, 0.2458], ["C", 0.5, 0.3333, 0.2458], ["C", 0.6667, 0.6667, 0.2458], ["C", 0.8333, 0.0, 0.2458], ["C", 0.6667, 0.1667, 0.2458], ["C", 0.8333, 0.5, 0.2458], ["C", 0.0, 0.8333, 0.2458], ["C", 0.0, 0.3333, 0.2458], ["H", 0.1667, 0.6667, 0.2703], ["H", 0.3333, 0.0, 0.2703], ["H", 0.1667, 0.1667, 0.2703], ["H", 0.3333, 0.5, 0.2703], ["H", 0.5, 0.8333, 0.2703], ["H", 0.5, 0.3333, 0.2703], ["H", 0.6667, 0.6667, 0.2703], ["H", 0.8333, 0.0, 0.2703], ["H", 0.6667, 0.1667, 0.2703], ["H", 0.8333, 0.5, 0.2703], ["H", 0.0, 0.8333, 0.2703], ["H", 0.0, 0.3333, 0.2703], ["Hf", 0.6227, 0.8023, 0.7603], ["O", 0.8228, 0.6556, 0.6689], ["O", 0.1739, 0.5716, 0.7988], ["Hf", 0.4721, 0.9227, 0.8125], ["O", 0.1988, 0.5719, 0.9106], ["Ga", 0.7532, 0.9759, 0.8657], ["O", 0.7082, 0.5488, 0.8939], ["O", 0.1875, 0.8291, 0.9595], ["O", 0.3796, 0.8572, 0.9063], ["Hf", 0.1607, 0.034, 0.696], ["O", 0.1362, 0.2722, 0.9058], ["O", 0.5407, 0.1723, 0.9111], ["O", 0.7471, 0.7408, 0.7883], ["O", 0.5953, 0.9937, 0.8509], ["O", 0.2282, 0.4717, 0.7171], ["O", 0.7441, 0.0134, 0.9088], ["O", 0.6666, 0.6824, 0.7213], ["O", 0.5664, 0.239, 0.8475], ["O", 0.5275, 0.5021, 0.8299], ["O", 0.3387, 0.4933, 0.7703], ["O", 0.8832, 0.6442, 0.8372], ["Hf", 0.0211, 0.3233, 0.7051], ["O", 0.5163, 0.0034, 0.667], ["O", 0.1564, 0.3319, 0.9623], ["Hf", 0.4391, 0.8356, 0.7006], ["O", 0.8477, 0.1791, 0.963], ["O", 0.2248, 0.0507, 0.903], ["O", 0.4646, 0.0177, 0.7237], ["O", 0.422, 0.4059, 0.9032], ["O", 0.1031, 0.1796, 0.7095], ["Ga", 0.266, 0.7046, 0.8758], ["Hf", 0.6322, 0.4712, 0.9374], ["Hf", 0.4719, 0.2739, 0.8141], ["O", 0.6593, 0.9361, 0.7161], ["Hf", 0.6632, 0.186, 0.8773], ["O", 0.6608, 0.3379, 0.9625], ["Hf", 0.019, 0.6694, 0.7004], ["O", 0.2891, 0.2031, 0.8468], ["O", 0.3524, 0.6615, 0.9619], ["Ga", 0.1041, 0.6522, 0.9352], ["O", 0.2256, 0.749, 0.7168], ["Ga", 0.3437, 0.0018, 0.7571], ["O", 0.2825, 0.8228, 0.7763], ["Ga", 0.8903, 0.5825, 0.8774], ["O", 0.3588, 0.6662, 0.6675], ["O", 0.869, 0.1712, 0.858], ["Ga", 0.1457, 0.1754, 0.8197], ["O", 0.8177, 0.2309, 0.7321], ["Ga", 0.7267, 0.5894, 0.8118], ["O", 0.0191, 0.4957, 0.7319], ["Hf", 0.3482, 0.0188, 0.9301], ["O", 0.4964, 0.9816, 0.9621], ["Hf", 0.3354, 0.5355, 0.8151], ["O", 0.6282, 0.3138, 0.7276], ["O", 0.1725, 0.3581, 0.6653], ["O", 0.9513, 0.6052, 0.7807], ["O", 0.4263, 0.4007, 0.7158], ["Ga", 0.2707, 0.225, 0.8886], ["Hf", 0.8068, 0.8648, 0.7009], ["O", 0.8296, 0.5616, 0.7238], ["Hf", 0.2587, 0.2999, 0.7461], ["O", 0.0333, 0.7014, 0.9028], ["O", 0.7881, 0.6316, 0.9609], ["Ga", 0.9358, 0.896, 0.7833], ["Hf", 0.2253, 0.6093, 0.753], ["O", 0.5104, 0.5077, 0.6644], ["O", 0.3206, 0.1567, 0.6666], ["O", 0.8568, 0.9516, 0.7498], ["O", 0.8393, 0.3849, 0.8736], ["O", 0.7185, 0.7963, 0.8608], ["Hf", 0.6377, 0.4851, 0.7015], ["O", 0.1553, 0.8433, 0.6677], ["O", 0.0027, 0.5077, 0.9622], ["O", 0.148, 0.3478, 0.8308], ["O", 0.3417, 0.1521, 0.9623], ["O", 0.0824, 0.5812, 0.8518], ["O", 0.9969, 0.0169, 0.9609], ["O", 0.0053, 0.5072, 0.6697], ["O", 0.9614, 0.0685, 0.8042], ["O", 0.2593, 0.0942, 0.738], ["Hf", 0.9675, 0.145, 0.935], ["O", 0.0609, 0.2829, 0.7549], ["Hf", 0.0986, 0.721, 0.813], ["O", 0.2958, 0.8285, 0.8396], ["O", 0.4816, 0.7435, 0.7997], ["Hf", 0.5498, 0.8601, 0.9328], ["O", 0.6576, 0.4175, 0.7893], ["O", 0.2896, 0.2429, 0.7893], ["O", 0.6699, 0.8426, 0.9643], ["O", 0.0903, 0.9026, 0.8004], ["Ga", 0.3498, 0.4848, 0.6859], ["Hf", 0.8194, 0.426, 0.7583], ["O", 0.6548, 0.9914, 0.7804], ["Hf", 0.8665, 0.1437, 0.7723], ["O", 0.656, 0.3285, 0.669], ["Hf", 0.9723, 0.369, 0.8384], ["O", 0.6726, 0.8297, 0.6654], ["O", 0.4346, 0.7213, 0.7371], ["O", 0.4781, 0.484, 0.9626], ["O", 0.8662, 0.3078, 0.7967], ["O", 0.5094, 0.6701, 0.9138], ["O", 0.3815, 0.6228, 0.8587], ["Hf", 0.6477, 0.1684, 0.7016], ["O", 0.9961, 0.8458, 0.714], ["Hf", 0.3044, 0.4818, 0.9308], ["Hf", 0.5619, 0.6076, 0.8745], ["O", 0.8401, 0.1925, 0.6707], ["O", 0.9817, 0.9889, 0.6666], ["O", 0.4542, 0.0946, 0.7923]]}, "definitions": "The barrier for holes is the channel's valence edge less the insulator's, and that for electrons is the insulator's conduction edge less the channel's. By our own rule, the glass's valence edge passes over one filled level for every 20 anions, which in oxides usually puts it 0.2 to 0.7 eV under the highest, and with nitrogen can put it further. Its conduction edge passes over up to as many empty levels that are spread over fewer than ten atoms.", "run_times": ["r²SCAN and HSE06 on the channel's crystal (8 atoms): 8 s on 16 vCPUs (Intel Xeon).", "melt, quench and vibrations of the glass with PET-MAD, 6 runs (114 atoms): 1,248 to 3,515 s each on 4 vCPUs (AMD EPYC, Intel Xeon).", "r²SCAN relaxation of the glass in the DFT code, 6 runs (114 atoms): 141 to 385 s each on 16 vCPUs (AMD EPYC).", "levels of the glass in the DFT code, once with HSE06 and twice with dielectric-dependent PBE0, 6 runs (114 atoms): 635 to 1,113 s each on 16 vCPUs (AMD EPYC, Intel Xeon).", "melt and quench of the insulator on the channel with PET-MAD, 10 runs (277 atoms): 1,128 to 1,745 s each on 16 vCPUs (AMD EPYC).", "r²SCAN relaxation of the stack in the DFT code, 10 runs (373 atoms): 254 to 435 s each on 16 vCPUs (Intel Xeon)."]}